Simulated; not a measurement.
{"formula": "Al5P3S3", "space_group": "Pmm2", "property": "Seebeck coefficient against doping and temperature", "of": {"carriers": "electrons"}, "method": {"name": "Boltzmann equation at a constant relaxation time, on r²SCAN's bands with spin–orbit coupling", "program": "The DFT code and BoltzTraP2 26.3.1", "known_error": "In our only tests with gaps over 1 eV in r²SCAN, on three oxides and TiCoSb, whose gaps reach 2.2 eV, it fell short of all 14 measured coefficients, typically by a third. Our checks add no k-points between the lines that a note describes, so a value can occasionally be off by several times what they show, above all where many bands cross near an edge, as in a supercell."}, "notes": ["Each mass is that of one parabolic band with as many electrons and the same conductivity or Seebeck coefficient.", "The values without an axis are for grains of all orientations side by side.", "While one sign of carrier conducts, the coefficient depends on how the relaxation time changes with energy, and not on its length. The second set of values has scattering in proportion to the density of states, which in doped crystals missed measurements by more, nearly always falling short, and sometimes had the wrong sign.", "Doping only moves the Fermi level in the static crystal's bands, which is crude at 10²¹ per cm³. Phonon drag and polarons are left out, and whether the crystal can be so doped or so heated isn't calculated.", "The remaining notes are on the crystal's structure and ground state.", "The gap in r²SCAN is typically 20 to 30% too narrow, by our tests."], "values": {"net_doping_per_cm3": [1e+18, 1e+19, 1e+20, 1e+21], "seebeck_coefficient_microvolt_per_K": {"300 K": [-447, -255, -106, -29], "600 K": [-558, -362, -184, -58], "900 K": [-621, -424, -236, -84]}, "seebeck_coefficient_with_scattering_by_density_of_states_microvolt_per_K": {"300 K": [-376, -190, -52, -17], "600 K": [-478, -284, -113, -35], "900 K": [-543, -346, -164, -53]}, "seebeck_coefficient_by_axis_microvolt_per_K": {"a": {"300 K": [-458, -264, -110, -33], "600 K": [-567, -371, -191, -63], "900 K": [-631, -434, -244, -88]}, "b": {"300 K": [-436, -245, -94, -2], "600 K": [-535, -339, -158, -15], "900 K": [-586, -389, -198, -34]}, "c": {"300 K": [-442, -253, -110, -35], "600 K": [-562, -366, -190, -66], "900 K": [-630, -433, -245, -93]}}, "conductivity_over_relaxation_time_1e18_per_ohm_m_s": {"300 K": [0.067, 0.66, 6.3, 47], "600 K": [0.062, 0.62, 5.9, 46], "900 K": [0.057, 0.57, 5.5, 45]}, "conductivity_over_relaxation_time_by_axis_1e18_per_ohm_m_s": {"a": {"300 K": [0.081, 0.82, 8.3, 71], "600 K": [0.081, 0.81, 8.0, 70], "900 K": [0.078, 0.78, 7.7, 68]}, "b": {"300 K": [0.054, 0.53, 4.5, 18], "600 K": [0.044, 0.44, 3.9, 17], "900 K": [0.036, 0.35, 3.2, 16]}, "c": {"300 K": [0.065, 0.64, 6.0, 51], "600 K": [0.06, 0.6, 5.8, 51], "900 K": [0.057, 0.57, 5.6, 50]}}, "undoped_seebeck_coefficient_microvolt_per_K": {"900 K": -669}, "undoped_seebeck_coefficient_with_scattering_by_density_of_states_microvolt_per_K": {"900 K": -985}, "undoped_seebeck_coefficient_by_axis_microvolt_per_K": {"a": {"900 K": -261}, "b": {"900 K": -1214}, "c": {"900 K": -1228}}, "undoped_conductivity_over_relaxation_time_1e18_per_ohm_m_s": {"900 K": 4.6e-05}, "undoped_conductivity_over_relaxation_time_by_axis_1e18_per_ohm_m_s": {"a": {"900 K": 8e-05}, "b": {"900 K": 2.3e-05}, "c": {"900 K": 3.7e-05}}, "undoped_carriers_of_each_sign_per_cm3": {"900 K": 630000000000000.0}, "fermi_level_above_the_conduction_band_bottom_eV": {"300 K": [-0.06, 0.0, 0.11, 0.36], "600 K": [-0.19, -0.07, 0.08, 0.36], "900 K": [-0.35, -0.17, 0.03, 0.34]}, "conductivity_mass_in_electron_masses": {"300 K": [0.42, 0.42, 0.45, 0.6], "600 K": [0.46, 0.46, 0.48, 0.61], "900 K": [0.49, 0.5, 0.51, 0.63]}, "seebeck_mass_in_electron_masses": {"300 K": [0.69, 0.71, 0.83, 0.98], "600 K": [0.82, 0.83, 0.9, 0.98], "900 K": [0.9, 0.9, 0.93, 0.98]}, "highest_power_factor_over_relaxation_time_1e10_W_per_m_K2_s": {"300 K": 7.3, "600 K": 22, "900 K": 38}, "doping_at_that_power_factor_per_cm3": {"300 K": 2e+20, "600 K": 3e+20, "900 K": 4e+20}, "seebeck_coefficient_at_that_power_factor_microvolt_per_K": {"300 K": -80, "600 K": -124, "900 K": -143}, "with_a_coefficient_of_at_least_100_microvolt_per_K": {"highest_power_factor_over_relaxation_time_1e10_W_per_m_K2_s": {"300 K": 7.1}, "doping_at_that_power_factor_per_cm3": {"300 K": 1e+20}, "seebeck_coefficient_at_that_power_factor_microvolt_per_K": {"300 K": -101}}, "gap_of_these_bands_eV": 1.99}, "structure": {"cell": {"a": 3.793, "b": 11.369, "c": 5.44}, "sites": [["Al", "1a", 0, 0, 0], ["Al", "2g", 0, 0.3432, 0.0155], ["Al", "2h", 0.5, 0.171, 0.5041], ["P", "1c", 0.5, 0, 0.2571], ["P", "2g", 0, 0.1739, 0.7588], ["S", "1b", 0, 0.5, 0.7837], ["S", "2h", 0.5, 0.336, 0.2645]], "relaxed_in": "r²SCAN", "starting_structure": "a calculated one from the Alexandria database"}, "ground_state": {"method": "r²SCAN", "program": "dft", "energy_above_hull_meV_per_atom": 11, "magnetic_order": "none"}, "notes_on_the_results": {"notes": ["The bands have a gap of 1.99 eV, against a gap of 1.99 eV without spin–orbit coupling.", "Within 0.3 eV of their bottom, the conduction bands have minima at the zone-boundary point k = (0.5, 0.5, 0) (one valley), at Γ (one valley, 0.01 eV higher) and at the zone-boundary point k = (0.5, 0.5, 0) (one valley, 0.11 eV higher). Here k is in the reciprocal axes of the conventional cell. Valleys with a barrier of under 15 meV between them count as one. Where two bands cross, the interpolation can make the crossing look like a valley.", "The sums count the calculated bands' states within 1.2 eV of the band edges, with BoltzTraP2's limit on the Fermi function's argument (fd._FD_XMAX) set to 60. For the second set, our script finds the mean squared velocity at each energy in bins of 0.005 meV, on up to eight randomly shifted k-meshes.", "BoltzTraP2 interpolated the bands from 307 k-points that symmetry leaves distinct, and misses further points near the edges by about 1 meV. The crystal's lattice planes lie up to 11.4 Å apart, so each k-point near a band edge was put on a line of 12 across the zone, at right angles to those planes. As a check, the sums were repeated with lines of half as many, and with a Fourier series that is smoother from one line to the next, each time with other random shifts. That changes the given tables of Seebeck coefficients and conductivities by 1% or less, with a coefficient's size taken as at least 86 μV/K and at most 500.", "The undoped values hang on the gap, and the coefficient above all on the assumption that electrons and holes have the same relaxation time. At 900 K they hold only for a perfect crystal, since a real one's defects can outnumber so few carriers. At 300 and 600 K so few carriers cross the gap that they aren't given.", "The highest power factor is sought among the dopings of 10¹⁷ to 10²¹ per cm³ that give the coefficient the carriers' own sign, and leave the Fermi level within 0.5 eV of the gap. At 300 K its coefficient is under 100 μV/K in size, so the carriers' own conduction of heat would leave a poor thermoelectric."]}, "run_times": {"this_property": ["r²SCAN+SOC single point with band energies, 3 runs (11 atoms, 40 k-points): from 7 s (bands at 53 k-points) to 17 s (bands at 42 k-points) on 16 vCPUs, summing to 35 s.", "r²SCAN+SOC single point with band energies (11 atoms, 40 k-points, bands at 157 k-points): 49 s on 16 vCPUs (Intel Xeon).", "BoltzTraP2, band interpolation and Boltzmann transport, 3 runs (11 atoms, 18 bands): from 22 s (307 irreducible k-points) to 25 s (227 irreducible k-points) on 4 vCPUs (AMD EPYC), summing to 70 s.", "BoltzTraP2, band interpolation and search for valleys (11 atoms, 18 bands, 156 irreducible k-points): 2 s on 4 vCPUs (Intel Xeon).", "Together these used 27 vCPU-minutes."]}}